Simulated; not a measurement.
{"formula": "RbNaHfF6", "space_group": "P-31c", "property": "electric field gradients and quadrupole couplings", "method": {"name": "r²SCAN", "program": "dft", "known_error": "In our tests on 74 crystals, 83 quadrupole couplings of various elements lay typically 10% from the measured ones, and within 25% four times in five, though small ones can be far off."}, "notes": ["The gradients are for atoms at rest. Vzz is the tensor's principal value of largest size. A coupling is the size of eQVzz/h, for the isotope's tabulated quadrupole moment Q (Stone, IAEA, INDC(NDS)-0833, 2021).", "Spin–orbit coupling is left out, which can move the gradients at and beside Hf. In our tests it moved some heavy elements' by next to nothing, and Bi's in Bi₂Se₃ by over half.", "The remaining notes are on the crystal's structure and ground state.", "The gap of a halide in r²SCAN is typically 25 to 35% too narrow, by our tests."], "values": {"sites": {"Rb": {"Vzz_1e21_V_per_m2": -1.33, "asymmetry": 0.0, "isotope": "87Rb", "quadrupole_coupling_size_MHz": 4.28, "highest_NQR_line_MHz": 2.14}, "Na": {"Vzz_1e21_V_per_m2": 0.42, "asymmetry": 0.0, "Vzz_axis": "along c", "isotope": "23Na", "quadrupole_coupling_size_MHz": 1.05, "highest_NQR_line_MHz": 0.525}, "Hf": {"Vzz_1e21_V_per_m2": 4.74, "asymmetry": 0.0, "isotope": "177Hf", "quadrupole_coupling_size_MHz": 387, "highest_NQR_line_MHz": 82.8}, "F": {"Vzz_1e21_V_per_m2": 2.67, "asymmetry": 0.09}}}, "structure": {"cell": {"a": 5.827, "c": 11.611}, "sites": [["Rb", "2b", 0, 0, 0], ["Na", "2c", "1/3", "2/3", 0.25], ["Hf", "2d", "2/3", "1/3", 0.25], ["F", "12i", 0.0366, 0.3964, 0.6528]], "relaxed_in": "r²SCAN", "starting_structure": "a calculated one from the Alexandria database"}, "ground_state": {"method": "r²SCAN", "program": "dft", "energy_above_hull_meV_per_atom": 28, "magnetic_order": "none"}, "run_times": {"this_property": ["r²SCAN single point with electric field gradients (18 atoms, 150 k-points): 39 s on 4 vCPUs (Intel Xeon)."]}}